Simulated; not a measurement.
{"formula": "Cs8At3Cl4", "space_group": "C2/m", "property": "relaxed structure and formation energy", "method": {"name": "r²SCAN+rVV10", "program": "our DFT code", "known_error": "On compounds with a large volume per atom in our tests, it missed measured formation enthalpies by 0.06 eV per atom and volumes by 1.7% on average."}, "notes": ["A learned potential took the relaxation's first steps, and DFT finished it. No distortion of lower symmetry was looked for, except any that an order of spins or orbitals brings, so the crystal may be unstable against one.", "The values with spin–orbit coupling rest on a further run, with no atom moved and the spins started along c. All the others leave it out. In our tests on six compounds, our DFT code and VASP differed by 0.01 eV per atom on average in the coupling's effect on the formation energy.", "The hull is built from a list of measured and predicted phases of these elements, in the same method. Most of those were relaxed by a learned potential and then loosely by DFT, which in a few left the potential's cell as it was.", "A label such as Cs1 counts that element's sites, in the structure's order.", "The formation energy is relative to bcc Cs, solid At₂ (a calculated form, as the solid has never been made) and Cl₂ molecules.", "Our list of phases has no other structure of this formula, so none was compared.", "Nearly all the compounds of At from which the hull is built are copies of like elements' compounds, so a missing competing phase is likelier than usual.", "Spin–orbit coupling, left out unless a result names it, is strong in At. In our r²SCAN tests it raised four astatides' formation energies by 0.2 eV per At atom, lowered KAtF₄'s by as much, and narrowed the astatides' gaps by up to 0.9 eV.", "Astatine has no stable isotope, so this crystal is radioactive."], "caution": "Some of these results are doubtful; see the notes after them.", "values": {"formation_energy_eV_per_atom": -1.797, "energy_above_hull_meV_per_atom": 98, "band_gap_eV": 0.0, "states_at_fermi_level_per_eV_per_atom": 0.05, "unenhanced_sommerfeld_coefficient_mJ_per_K2_per_mol_of_atoms": 0.13, "density_g_per_cm3": 3.74, "volume_Å3_per_atom": 54.28, "magnetic_order": "ferromagnetic", "kind_of_order_is_decided_in_this_method": false, "net_moment_μB_per_formula_unit": 0.99, "formation_energy_with_spin_orbit_eV_per_atom": -1.753, "band_gap_with_spin_orbit_eV": 0.0, "states_at_fermi_level_with_spin_orbit_per_eV_per_atom": 0.05, "dimensions_of_bonding": 3, "is_polar": false, "nearest_neighbours_Å": {"Cs–Cl": 3.5, "Cs–At": 3.7}, "neighbours": {"Cs1": "3 Cl (1 at 3.51 and 2 at 3.72 Å) and 3 At (2 at 3.70 and 1 at 3.89 Å) [CsCl₃At₃ octahedron]", "Cs2": "3 Cl (1 at 3.57 and 2 at 3.70 Å) and 2 At at 3.72 Å [CsCl₃At₂ square pyramid]", "Cs3": "2 Cl at 3.50 and 3.52 Å and 3 At (2 at 3.71 and 1 at 3.91 Å) [CsCl₂At₃ square pyramid]", "Cs4": "4 Cl (1 at 3.56, 1 at 3.61 and 2 at 3.71 Å) and 1 At at 3.88 Å [CsCl₄At square pyramid]", "At1": "6 Cs (2 at 3.88, 2 at 3.89 and 2 at 3.91 Å)", "At2": "6 Cs (2 at 3.70, 2 at 3.71 and 2 at 3.72 Å)", "Cl1": "6 Cs (2 at 3.50, 2 at 3.51 and 2 at 3.56 Å)", "Cl2": "6 Cs (2 at 3.52, 2 at 3.57 and 2 at 3.61 Å)", "Cl3": "6 Cs (2 at 3.70, 2 at 3.71 and 2 at 3.72 Å)"}, "lowest_mixture_of_other_formulas": [{"formula": "CsCl", "space_group": "Pm-3m", "share_of_atoms": 0.533, "formation_energy_eV_per_atom": -2.341, "structure_is_from": "the Materials Project"}, {"formula": "CsAt", "space_group": "Pm-3m", "share_of_atoms": 0.4, "formation_energy_eV_per_atom": -1.614, "structure_is_by_analogy": true}, {"formula": "Cs", "share_of_atoms": 0.067}], "energy_above_that_mixture_meV_per_atom": 98}, "structure": {"cell": {"a": 14.865, "b": 14.805, "c": 10.459, "beta": 134.97}, "sites": [["Cs", "4g", 0, 0.2626, 0], ["Cs", "4h", 0, 0.2586, 0.5], ["Cs", "4i", 0.277, 0, 0.527], ["Cs", "4i", 0.267, 0, 0.0123], ["At", "2a", 0, 0, 0], ["At", "4f", 0.25, 0.25, 0.5], ["Cl", "2b", 0, 0.5, 0], ["Cl", "2d", 0, 0.5, 0.5], ["Cl", "4e", 0.25, 0.25, 0]], "relaxed_in": "r²SCAN+rVV10", "before_relaxation": {"source": "a guess, made by putting other elements into another crystal's structure, with its cell estimated from like compounds, by learned potentials and a fit to DFT's volumes", "space_group": "C2/m", "cell": {"a": 15.005, "b": 15.118, "c": 10.573, "beta": 134.43}, "sites": [["Cs", "4g", 0, 0.2604, 0], ["Cs", "4h", 0, 0.2706, 0.5], ["Cs", "4i", 0.277, 0, 0.5234], ["Cs", "4i", 0.2809, 0, 0.0426], ["At", "2a", 0, 0, 0], ["At", "4f", 0.25, 0.25, 0.5], ["Cl", "2b", 0, 0.5, 0], ["Cl", "2d", 0, 0.5, 0.5], ["Cl", "4e", 0.25, 0.25, 0]]}}, "notes_on_the_results": {"notes": ["The states at the Fermi level are averaged over about 0.1 eV. Its bands overlap so little that this average may be what gives it most of them, so they and the Sommerfeld coefficient are only rough.", "The magnetic order is undecided, since a rougher run with opposed spins, which are slight within the atomic spheres, ended near or below parallel spins and wasn't followed up. DFT often gives a metal weak moments that the real one lacks, so this one's may not be real.", "Any gap is under 0.05 eV, as the valence and conduction bands touch or nearly do.", "With spin–orbit coupling it has no gap, as the valence and conduction bands, of both spins together, overlap by at least 0.02 eV. Without it there is none, as they touch.", "Its bands, in r²SCAN+rVV10, touch or overlap only slightly, and that functional can close a real gap."]}, "run_times": {"relaxation_and_ground_state": ["The learned potential PET-MAD, first guess at the structure, which DFT may not use (15 atoms): 14 s on 4 vCPUs (Intel Xeon).", "Our DFT code, r²SCAN+rVV10 single point, 11 runs: from 30 s (15 atoms, 48 k-points, light settings) to 1.8 min (15 atoms, 48 k-points, spin-polarised, light settings) on 16 vCPUs (Intel Xeon), summing to 10 min.", "Our DFT code, r²SCAN+rVV10 relaxation, 5 runs (15 atoms): from 90 s (5×5×5 k-mesh, 2 steps) to 10 min (48 k-points, spin-polarised, 16 steps) on 16 vCPUs (Intel Xeon), summing to 23 min.", "Our DFT code, r²SCAN+rVV10 single point with band energies, 4 runs (15 atoms, 5×5×5 k-mesh, spin-polarised): from 1.8 min (bands at 15 k-points) to 3.9 min (bands at 20 k-points) on 16 vCPUs (Intel Xeon), summing to 11 min.", "Our DFT code, r²SCAN+rVV10 single point with density of states (15 atoms, 3×3×3 k-mesh, 6×6×6 k-mesh for the density of states, spin-polarised): 90 s on 16 vCPUs (Intel Xeon).", "Our DFT code, r²SCAN+rVV10+SOC single point with density of states (15 atoms, 3×3×3 k-mesh, 6×6×6 k-mesh for the density of states): 19 min on 16 vCPUs (Intel Xeon).", "Our DFT code, r²SCAN+rVV10+SOC single point with band energies (15 atoms, 3×3×3 k-mesh, bands at 16 k-points): 5.2 min on 16 vCPUs (Intel Xeon).", "Together these used 19 vCPU-hours."]}}